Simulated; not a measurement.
{"formula": "Y4CuAg2Al", "space_group": "R-3m", "property": "plasma frequency and Fermi velocity", "method": {"name": "r²SCAN", "program": "The DFT code and BoltzTraP2 26.3.1", "known_error": "In our tests on 28 metals, its plasma frequencies missed the measured ones by 13% in the median and were mostly too high, most of all in the magnets Fe and FeSn, at 1.7 and 2.6 times the measured."}, "notes": ["BoltzTraP2 interpolated the bands from 290 irreducible k-points. The sums over the Fermi surface are at 300 K, without spin–orbit coupling. The plasma frequency is Drude's, unscreened. All electrons are taken to have one mean free path λ, which isn't calculated. Correlations that make electrons heavier are left out."], "values": {"plasma_frequency_eV": 3.49, "rms_fermi_velocity_1e5_m_per_s": 3.89, "resistivity_times_mean_free_path_1e-16_ohm_m2": 17.1, "lowest_plasma_frequency_eV": 3.47, "highest_plasma_frequency_eV": 3.53, "resistivity_times_mean_free_path_along_best_axis_1e-16_ohm_m2": 17.1, "resistivity_times_mean_free_path_along_worst_axis_1e-16_ohm_m2": 17.1}, "structure": {"cell": {"a": 5.083, "c": 24.807}, "sites": [["Y", "6c", 0, 0, 0.1204], ["Y", "6c", 0, 0, 0.3711], ["Cu", "3a", 0, 0, 0], ["Ag", "6c", 0, 0, 0.2446], ["Al", "3b", 0, 0, 0.5]], "relaxed_in": "r²SCAN", "starting_structure": "a calculated one from the Alexandria database"}, "ground_state": {"method": "r²SCAN", "program": "dft", "energy_above_hull_meV_per_atom": 26, "magnetic_order": "none"}, "notes_on_the_results": {"notes": ["The plasma frequency is 3.47 eV in the ab plane and 3.53 along c, with a root mean square of 3.49. On their own k-mesh, these sums have 0.71 states per eV and atom at the Fermi level."]}, "run_times": {"this_property": ["r²SCAN single point with band energies (8 atoms, 256 k-points, bands at 58 k-points): 17 s on 4 vCPUs (AMD EPYC).", "r²SCAN single point with band energies, 4 runs (8 atoms, 256 k-points): from 6 s to 12 s (both of those: bands at 320 k-points) on 16 vCPUs (AMD EPYC), summing to 38 s.", "BoltzTraP2, band interpolation and Boltzmann transport, 3 runs (8 atoms, 6 bands): from 4 s (58 irreducible k-points) to 4 s (290 irreducible k-points) on 4 vCPUs (AMD EPYC), summing to 12 s.", "Together these used 12 vCPU-minutes."]}}